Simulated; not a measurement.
{"formula": "FeSi64", "space_group": "P-43m", "property": "phonon spectrum", "method": {"name": "harmonic phonons by finite displacements in r²SCAN", "program": "The DFT code for the forces and phonopy 4.13 for the interpolation, with our own scripts for the force constants and sums", "known_error": "In our tests of r²SCAN on magnetic insulators, mostly with a U, the highest optical frequency at Γ, without any longitudinal shift, was typically 1% from the measured one and at worst 35% (17 crystals), and the entropy, which lacks the spins' part, up to 22% too low (4)."}, "notes": ["The force constants are from frozen waves at 6 distinct wavevectors, on a superlattice that is at least 21 Å across.", "Its magnetic state has less symmetry than its space group, as has any distortion that comes with it, which can split modes, and where it makes two kinds of one named point, the softer is listed.", "The sums over the modes are given whether or not the crystal survives to each temperature, and leave out anharmonicity, thermal expansion and the spins' part.", "But for a few atoms, the crystal's cell is nearly 32 copies of a smaller one.", "The smaller cell's bands and phonon branches are folded into this one's zone, so a gap may be direct, or a state or mode lie at Γ, only by that folding.", "An instability between the calculated wavevectors could be missed, as could a weak one to a uniform strain.", "The Debye temperature is that of a Debye spectrum with the same mean frequency, and can lie far from the usual one, which rests on the sound waves.", "The remaining notes are on the crystal's structure and ground state.", "r²SCAN puts the magnetic metals Cr, Fe and Co too low in energy beside many of their compounds, so one that has been made can seem unstable, most of all where that element is among its competing phases.", "In an intermetallic compound, boride, carbide or silicide of a transition metal, the gap in r²SCAN can be too wide as well as too narrow.", "r²SCAN can choose the wrong magnetic order, or give one to a crystal that really has none."], "caution": "Some of these results are doubtful; see the notes after them.", "values": {"has_imaginary_modes": false, "highest_frequency_cm-1": 515, "optical_frequencies_at_gamma_cm-1": [111, 111, 111, 116, 116, 116, 118, 118, 124, 124, 124, 132, 132, 132, 133, 133, 133, 134, 134, 134, 140, 140, 140, 141, 141, 141, 144, 144, 144, 145, 145, 145, 154, 154, 154, 157, 157, 157, 171, 171, 171, 199, 199, 199, 202, 202, 202, 203, 203, 203, 204, 204, 208, 210, 210, 210, 212, 212, 212, 212, 212, 218, 219, 219, 219, 245, 245, 245, 245, 245, 251, 283, 283, 283, 287, 287, 287, 287, 287, 288, 289, 289, 289, 351, 351, 351, 352, 352, 356, 356, 356, 357, 360, 360, 360, 377, 377, 377, 384, 404, 404, 404, 411, 411, 411, 411, 411, 412, 412, 412, 414, 418, 418, 418, 421, 422, 422, 424, 424, 424, 426, 426, 426, 426, 458, 458, 458, 462, 462, 462, 464, 464, 464, 465, 465, 468, 468, 468, 470, 470, 471, 471, 471, 472, 472, 472, 473, 475, 475, 475, 475, 476, 476, 476, 477, 477, 477, 479, 479, 479, 482, 482, 482, 487, 487, 487, 488, 488, 488, 488, 488, 490, 490, 490, 491, 491, 491, 492, 492, 493, 493, 493, 494, 496, 496, 496, 497, 497, 505, 515, 515, 515], "frequencies_at_zone_boundary_cm-1": {"X": [80, 80, 82, 82, 114, 123, 123, 128, 129, 130, 130, 131, 132, 134, 134, 137, 137, 141, 141, 141, 142, 142, 149, 149, 151, 152, 152, 154, 154, 157, 157, 158, 159, 159, 159, 159, 160, 161, 161, 162, 162, 164, 170, 170, 170, 175, 175, 176, 177, 177, 179, 179, 181, 184, 184, 184, 185, 186, 194, 194, 202, 218, 221, 221, 222, 222, 222, 222, 228, 248, 248, 249, 249, 249, 249, 249, 254, 317, 321, 321, 323, 324, 324, 327, 327, 329, 329, 330, 330, 332, 333, 333, 337, 340, 344, 377, 377, 378, 380, 383, 383, 384, 385, 386, 386, 388, 388, 389, 389, 391, 391, 412, 413, 413, 414, 414, 421, 422, 423, 423, 425, 427, 446, 452, 452, 455, 457, 460, 460, 462, 462, 462, 464, 464, 464, 464, 465, 465, 465, 466, 466, 466, 466, 466, 467, 468, 468, 469, 470, 473, 473, 474, 474, 477, 477, 479, 480, 481, 481, 481, 481, 481, 481, 483, 483, 483, 483, 483, 484, 484, 484, 484, 484, 487, 487, 487, 487, 488, 488, 488, 489, 489, 490, 490, 490, 491, 491, 495, 498, 498, 499, 501, 501, 508, 512], "M": [89, 89, 93, 93, 108, 117, 117, 119, 119, 119, 124, 125, 125, 126, 126, 127, 139, 142, 142, 150, 150, 150, 153, 154, 154, 154, 155, 156, 156, 157, 157, 157, 160, 160, 160, 160, 166, 166, 170, 170, 173, 173, 174, 174, 174, 174, 175, 177, 180, 180, 181, 181, 181, 181, 182, 184, 189, 192, 192, 196, 198, 198, 199, 203, 203, 204, 206, 222, 222, 225, 226, 280, 282, 282, 284, 286, 286, 286, 290, 316, 316, 319, 320, 320, 323, 323, 325, 333, 333, 335, 336, 337, 338, 338, 340, 362, 365, 367, 367, 374, 374, 376, 376, 390, 391, 391, 392, 396, 397, 398, 398, 409, 413, 413, 422, 422, 426, 427, 430, 430, 432, 434, 440, 448, 448, 451, 454, 455, 455, 457, 460, 463, 464, 464, 465, 466, 466, 468, 468, 469, 470, 470, 470, 471, 471, 471, 472, 473, 473, 473, 473, 474, 474, 474, 476, 476, 476, 478, 478, 479, 480, 480, 481, 482, 482, 483, 483, 483, 483, 483, 485, 485, 485, 486, 486, 488, 488, 488, 490, 490, 490, 490, 491, 493, 493, 495, 497, 498, 500, 500, 500, 501, 501, 501, 503], "R": [92, 92, 92, 98, 98, 98, 98, 98, 98, 99, 99, 99, 99, 99, 101, 101, 140, 140, 140, 144, 144, 144, 147, 147, 147, 149, 149, 149, 149, 149, 149, 150, 150, 150, 150, 150, 151, 152, 152, 152, 169, 169, 169, 200, 200, 200, 204, 204, 204, 206, 206, 206, 207, 207, 207, 207, 207, 207, 207, 207, 208, 208, 208, 215, 215, 215, 216, 232, 233, 233, 233, 234, 234, 234, 241, 313, 313, 313, 321, 321, 322, 322, 322, 323, 323, 323, 323, 324, 324, 324, 324, 324, 324, 324, 324, 327, 327, 327, 330, 400, 400, 400, 408, 408, 408, 409, 409, 414, 415, 415, 415, 416, 416, 417, 417, 417, 418, 418, 418, 419, 419, 419, 423, 423, 423, 425, 460, 460, 460, 462, 462, 467, 468, 468, 468, 468, 468, 468, 468, 468, 468, 469, 469, 469, 472, 472, 472, 476, 476, 476, 477, 477, 478, 478, 478, 479, 479, 479, 482, 482, 483, 483, 483, 483, 483, 483, 483, 484, 484, 484, 485, 486, 486, 486, 488, 488, 488, 489, 496, 496, 496, 496, 496, 496, 496, 496, 499, 499, 499, 499, 499, 500, 500, 500, 501]}, "dispersion_cm-1": {"(ζ, 0, 0)": {"ζ = 0": [0, 0, 0, 111, 111, 111, 116, 116, 116, 118, 118, 124, 124, 124, 131, 131, 131, 133, 133, 133, 134, 134, 134, 140, 140, 140, 141, 141, 141, 144, 144, 144, 145, 145, 145, 154, 154, 154, "…", 494, 496, 496, 496, 497, 497, 505, 515, 515, 515], "ζ = 1/4*": [43, 43, 64, 109, 109, 118, 118, 120, 121, 122, 127, 127, 130, 131, 132, 132, 136, 136, 136, 139, 140, 140, 140, "…", 495, 501, 505, 511, 511, 514], "ζ = 1/2": [80, 80, 82, 82, 114, 123, 123, 128, 129, 130, 130, 131, 132, 133, 134, 137, 137, 141, 141, 141, 142, "…", 498, 498, 499, 501, 501, 508, 512]}, "(ζ, ζ, 0)": {"ζ = 0": [0, 0, 0, 111, 111, 111, 116, 116, 116, 118, 118, 124, 124, 124, 131, 131, 131, 133, 133, 133, 134, 134, 134, 140, 140, 140, 141, 141, 141, 144, 144, 144, 145, 145, 145, 154, 154, 154, "…", 494, 496, 496, 496, 497, 497, 505, 515, 515, 515], "ζ = 1/4*": [49, 61, 93, 110, 111, 114, 116, 120, 121, 122, 126, 127, 127, 129, 130, "…", 501, 502, 508, 508, 511], "ζ = 1/2": [89, 89, 93, 93, 108, 117, 117, 119, 119, 119, 125, 125, 125, 126, 126, 127, 139, 142, 142, 150, 150, "…", 500, 500, 500, 501, 501, 501, 503]}, "(ζ, ζ, ζ)": {"ζ = 0": [0, 0, 0, 111, 111, 111, 116, 116, 116, 118, 118, 124, 124, 124, 131, 131, 131, 133, 133, 133, 134, 134, 134, 140, 140, 140, 141, 141, 141, 144, 144, 144, 145, 145, 145, 154, 154, 154, "…", 494, 496, 496, 496, 497, 497, 505, 515, 515, 515], "ζ = 1/4*": [61, 61, 107, 107, 111, 111, 113, 113, 119, 119, 120, 123, 124, 124, 130, 130, 130, 140, 141, 141, 143, 147, 147, "…", 497, 499, 499, 501, 506, 508, 508], "ζ = 1/2": [92, 92, 92, 98, 98, 98, 98, 98, 98, 99, 99, 99, 99, 99, 101, 101, 140, 140, 140, 144, 144, 144, 147, 147, 147, 149, 149, 149, 149, 149, 149, 150, 150, 150, 150, 150, "…", 496, 496, 496, 499, 499, 499, 499, 499, 500, 500, 500, 501]}}, "density_of_states": {"bin_width_cm-1": 40, "percent_of_modes": [0, 1, 4, 13, 12, 7, 2, 4, 7, 6, 8, 19, 17]}, "mean_frequency_cm-1": 331, "mean_frequency_by_element_cm-1": {"Fe": 151, "Si": 334}, "debye_temperature_of_the_mean_frequency_K": 636, "widest_gap_cm-1": 0, "zero_point_energy_meV_per_atom": 61.6, "vibrational_free_energy_meV_per_atom": {"50 K": 62, "100 K": 60, "200 K": 52, "298 K": 36, "600 K": -49, "1000 K": -219}, "vibrational_entropy_J_per_K_mol_atoms": {"50 K": 0.7, "100 K": 3.9, "200 K": 11.9, "298 K": 19.0, "600 K": 34.4, "1000 K": 46.6}, "isochoric_heat_capacity_J_per_K_mol_atoms": {"50 K": 2.2, "100 K": 7.4, "200 K": 15.7, "298 K": 19.8, "600 K": 23.5, "1000 K": 24.4}, "isochoric_specific_heat_at_298_K_J_per_g_K": 0.695, "mean_on_site_force_constant_N_per_m": {"Fe": 84, "Si": 217}, "rms_displacement_along_one_axis_at_298_K_Å": {"Fe": 0.088, "Si": 0.076}, "rms_displacement_along_one_axis_at_0_K_Å": {"Fe": 0.047, "Si": 0.048}}, "structure": {"cell": {"a": 10.889}, "sites": [["Fe", "1a", 0, 0, 0], ["Si", "4e", 0.1267, 0.1267, 0.1267], ["Si", "4e", 0.2511, 0.2511, 0.2511], ["Si", "4e", 0.6249, 0.6249, 0.6249], ["Si", "4e", 0.7498, 0.7498, 0.7498], ["Si", "6f", 0.2505, 0, 0], ["Si", "6g", 0.25, 0.5, 0.5], ["Si", "12h", 0.2496, 0.5, 0], ["Si", "12i", 0.1252, 0.1252, 0.6255], ["Si", "12i", 0.3752, 0.3752, 0.1245]], "relaxed_in": "r²SCAN", "starting_structure": "a calculated one from the Open Quantum Materials Database"}, "ground_state": {"method": "r²SCAN", "program": "dft", "energy_above_hull_meV_per_atom": 37, "magnetic_order": "antiferromagnetic"}, "notes_on_the_results": {"notes": ["No Born charges could be had, so the LO–TO splitting is left out near Γ, and the top of each band of modes may be too low. So may the highest frequency, and any gap between the bands may be too wide or not be real.", "The zone's boundary is listed only where a wave doubles the cell. The softest mode there has 90% of its kinetic energy on Si, and moves the atoms mostly across the wavevector. Fe moves furthest.", "The spectrum has no gap wider than 6 cm⁻¹.", "The forces are those of its calculated antiferromagnetic order at 0 K.", "The dispersion's lines are in the reciprocal axes of the conventional cell, and run from Γ up to the wave that doubles the primitive cell. A point with * is interpolated, which is least sure for the lowest branches, and can make a real mode imaginary. The moments make some equivalent directions unlike. Each line is only one of those, and its indices don't say which. Without the LO–TO splitting, its longitudinal modes may be too low at ζ = 0, and any interpolated point is less sure. Only the lowest and the highest modes are listed, and … stands for the rest."]}, "run_times": {"this_property": ["r²SCAN single point (130 atoms, 32 k-points, spin-polarised): 4.5 min on 16 vCPUs (AMD EPYC).", "r²SCAN single point, 249 runs (spin-polarised): from 2.3 min (130 atoms, 32 k-points) to 20 min (260 atoms, 16 k-points) on 32 vCPUs, summing to 22 h.", "PBEsol+U single point, 5 runs (130 atoms, spin-polarised): from 44 s to 4.6 min (both of those: 8 k-points) on 16 vCPUs, summing to 10 min.", "PBEsol+U search for the lowest filling of the orbitals (130 atoms, 2 k-points, spin-polarised, light settings): 50 s on 16 vCPUs (AMD EPYC).", "PBEsol+U relaxation (130 atoms, 8 k-points, spin-polarised, 4 steps): 2.9 min on 16 vCPUs (AMD EPYC).", "PBEsol+U single point with band energies, 3 runs (130 atoms, 16 k-points, spin-polarised): from 1.8 min (bands at 4 k-points) to 6.7 min (bands at 34 k-points) on 16 vCPUs (AMD EPYC), summing to 14 min.", "PBEsol+U DFPT permittivity and Born charges with their ground state (130 atoms, 16 k-points, spin-polarised): 61 min on 32 vCPUs (AMD EPYC).", "phonopy, phonon spectrum and thermal properties from given force constants (65 atoms): 4 s on 4 vCPUs (AMD EPYC).", "phonopy, phonon density of states from given force constants (65 atoms): 3 s on 4 vCPUs (AMD EPYC).", "phonopy, phonon dispersion from given force constants (65 atoms): 3 s on 4 vCPUs (AMD EPYC).", "Together these used 741 vCPU-hours."]}}